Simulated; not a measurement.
{"formula": "Hf3GeO8", "space_group": "I-42m", "property": "point defect", "of": {"defect": "Al on Ge's site"}, "method": {"name": "r²SCAN supercell at one k-point, searched from several starting structures in PBEsol, relaxed in VASP, given its energies by single points in our DFT code, corrected for its size, and set against HSE06's band edges", "program": "VASP 6.6.1 for the supercells' structures, with our DFT code for their energies, our DFT code for the band edges and the permittivity, and pydefect 0.10.1 for the correction", "known_error": "Twenty-four acceptors' levels were 0.26 eV from measured ones on average, and mostly too deep, and localised holes were up to 0.8 eV too deep; formation energies were 0.5 eV off for Schottky and Frenkel pairs, nearly all in halides, and a like calculation of neutral oxygen vacancies was 0.8 eV off. All those tests but the oxygen vacancies' had VASP's energies for the supercells, and not our DFT code's. The cells weren't relaxed again in our DFT code, which would usually change the energies only slightly. A capture's relaxation and emission peak are more sensitive to that."}, "notes": ["Charges from +3 to −1 were calculated, in a supercell of 60 atoms whose images lie 9.5 Å apart. There, at one mean-value k-point, away from Γ, VASP relaxed 14 defect structures with PBEsol, and then, with r²SCAN, the best at each charge that the defect held. A relaxation stops, often at its first step in the second functional, once it is predicted to gain under 4 meV more in the first or 8 meV in the second, and that gain is counted. One that runs out of steps may have up to 50 meV left. The size correction (after Kumagai and Oba) uses a static permittivity of 15 to 26 by axis.", "The remaining notes are on the crystal's structure and ground state.", "The gap in r²SCAN is typically 20 to 30% too narrow, by our tests."], "caution": "Some of these results are doubtful; see the notes after them.", "values": {"host_band_gap_eV": 6.38, "stable_charges": [3, 2, 1, 0, -1], "transition_levels": [{"charges": "+3/+2", "above_valence_band_eV": 0.57, "below_conduction_band_eV": 5.81}, {"charges": "+2/+1", "above_valence_band_eV": 0.7, "below_conduction_band_eV": 5.68}, {"charges": "+1/0", "above_valence_band_eV": null, "below_conduction_band_eV": null}, {"charges": "0/-1", "above_valence_band_eV": 0.88, "below_conduction_band_eV": 5.5, "kind": "hole localised at the defect"}], "formation_energy_with_fermi_level_at_valence_band_top_eV": {"+3": null, "+2": null, "+1": null, "0": 2.12, "-1": 3.0}, "formation_energy_with_fermi_level_in_mid_gap_eV": -0.2, "growth_for_these_energies": {"favours_the_defect": "most", "chemical_potentials_from_elements_at_0_K_eV": {"Al": -6.62, "Ge": -3.36}, "in_equilibrium_with": ["the phases into which the crystal would decompose, in its place", "O₂ gas at 1000 K and 1 bar", "solid HfO₂ from the Materials Project", "solid Al₂O₃ from the Materials Project"]}, "unpaired_electrons": {"+3": null, "+2": null, "+1": null, "0": 1, "-1": 0}, "capture_of_a_carrier": {"charge_before": 0, "captures": "electron", "zero_phonon_line_eV": 5.5, "relaxation_energy_eV": 1.74, "mean_phonon_energy_meV": 49, "huang_rhys_factor": 35.3, "classical_barrier_to_nonradiative_capture_eV": 2.03, "emission_peak_if_radiative_eV": 3.76, "emission_width_at_300_K_eV": 0.8}}, "structure": {"cell": {"a": 4.984, "c": 10.442}, "sites": [["Hf", "2a", 0, 0, 0], ["Hf", "4d", 0, 0.5, 0.25], ["Ge", "2b", 0, 0, 0.5], ["O", "8i", 0.1966, 0.1966, 0.1599], ["O", "8i", 0.2148, 0.2148, 0.4113]], "relaxed_in": "r²SCAN", "starting_structure": "a calculated one from the Materials Project"}, "ground_state": {"method": "r²SCAN", "program": "our DFT code", "energy_above_hull_meV_per_atom": 12, "magnetic_order": "none"}, "notes_on_the_results": {"notes": ["Aligned by the mean electrostatic potential, HSE06's valence-band top lies 0.73 eV below r²SCAN's, and its conduction-band bottom 0.47 eV above r²SCAN's, whose gap is 5.18 eV with the supercell's settings. These values leave out spin–orbit coupling, which narrows the ground state's gap by 0.04 eV. Unless it is said below, a deep level stays put while those edges move, so its depth changes by that edge's shift.", "The formation energies and levels are from single points in our DFT code with r²SCAN, at the same k-point, on the structures that VASP relaxed: the perfect cell's and the defect's at charges of +3, +2, +1 and −1, and also as the trapped hole distorts it. The elements' energies are our DFT code's too, as the chemical potentials are. The structures, the spins, the orbitals that decide which states count and the relaxation that follows a capture are VASP's. So are r²SCAN's own gap and band edges above, and the energy by which the perfect crystal traps a carrier, which therefore compares only roughly with the energies here.", "The level (+1/0) isn't settled, since if the localised hole comes out too deep, it comes out too near the valence band. At the level (0/−1) the hole is localised on a pair of O that were 2.86 Å apart. Its energy is taken from the orbital that it empties, in the distorted cell with that orbital filled, since r²SCAN would spread it out, and moves with the valence-band top from r²SCAN to HSE06.", "At a charge of −1, it has 4 O at 1.80 Å, where Ge had 4 O at 1.77 Å. At a charge of +1, it has 5 O at 1.78 to 2.06 Å, where Ge had 4 O at 1.77 Å, and lies 0.5 Å off the site, and one O atom has moved 1.0 Å off its site. At a charge of +2, with one unpaired electron and 71% of the atoms' spin on two O, it has 5 O at 1.77 to 2.01 Å, where Ge had 4 O at 1.77 Å, and lies 0.6 Å off the site, and one O atom has moved 1.1 Å off its site. At a charge of +3, it has 5 O at 1.73 to 2.06 Å, where Ge had 4 O at 1.77 Å, and lies 0.7 Å off the site, and one O atom has moved 1.3 Å off its site. At a charge of 0 the defect has the localised hole. It is shared by two O, which close from 2.86 to 2.33 Å and hold 43% and 38% of its orbital.", "These energies put the crystal 12 meV per atom above its competing phases of other formulas, which is within the functional's error, so it is taken as level with them, which narrows the chemical potentials' range or fixes them.", "At a charge of 0 the defect can capture an electron from the conduction-band bottom, which frees 5.50 eV. The atoms then move, by 4.9 amu^½ Å in mass-weighted distance, and give 1.74 eV to phonons, so the emission peaks at 3.76 eV. Of that relaxation, 0.44 eV is the correction for the cell's size, mostly for the ions' polarisation beyond it. The motion and its forces are only those within the cell. By the forces that set off that motion, the phonons' mean energy is 49 meV, and so the Huang–Rhys factor is 35. That makes the band 0.69 eV wide at half its height in the cold, and 0.80 eV at 300 K. The two states' parabolas cross 2.0 eV up, which is the classical barrier to capture without light. Any error in HSE06's gap passes into these energies. Stiff modes rule the phonons' mean energy, so the Huang–Rhys factor is a lower bound. The electron is taken from its band's edge, though by this method it first traps itself in this crystal, by 0.90 eV, which would lower the zero-phonon line by as much. In our tests in GaN, this method's emission peaks were 0.15 to 0.9 eV too low.", "By this method a hole also traps itself in the perfect crystal, by 0.49 eV, so no more than the rest of its depth binds it to the defect.", "O₂ is taken as no richer than at 1000 K and 1 bar, and all else is at 0 K. With the Fermi level less than 3.39 eV below the conduction-band bottom its energy is below zero, so it would form until it had pushed the Fermi level back.", "The level (+3/+2) lies inside r²SCAN's own valence band, and would leave the gap if it moved with that edge to HSE06's. The level (+2/+1) lies inside r²SCAN's own valence band, and would leave the gap if it moved with that edge to HSE06's. By this method, the last hole at a charge of +3 is bound hardly more deeply, if at all, than one that traps itself in the perfect crystal, which gains 0.49 eV with its self-interaction avoided. So it may belong or pass to the host, and that charge may not be stable. The charges +2, +1 and 0 are stable by 0.07 eV at most, which is within this method's error, so they may not all be stable. This Al has no valence electron left to give once the defect's charge is −1, so at +1 and +3 the further holes are on the host's atoms, some of which may have formed a new bond. Only the nearest neighbours are listed, so longer bonds may be left out. HSE06 often makes so wide a gap too narrow, by a few tenths of an eV or, in the widest, by over 2 eV, so levels may lie further from one edge or both than is given, and one just inside the true gap may be missed. The edges' error also passes into the formation energies of charged states, and of those with a shallow or localised carrier.", "With two or more holes, this defect may have a lower structure than the search found, since two O atoms can then bond, and not every pair was tried. So the values that this is likeliest to change aren't given, and the others are for the structures that were found."]}, "run_times": {"this_property": ["Our DFT code, HSE06 single point with band energies (12 atoms, 75 k-points, bands at 6 k-points): 70 s on 16 vCPUs (AMD EPYC).", "Our DFT code, r²SCAN single point with band energies, 2 runs (12 atoms, 147 k-points): 12 s (bands at 4 k-points) and 15 s (bands at 15 k-points) on 4 vCPUs (Intel Xeon).", "Our DFT code, r²SCAN DFPT Γ-point phonons, permittivity and Born charges with their ground state (12 atoms, 75 k-points, further k-points of its own for the field's response): 65 s on 4 vCPUs (Intel Xeon 6975P-C).", "pydefect, finite-size charge corrections, 20 runs: 1 to 5 s each on 4 vCPUs, summing to 57 s.", "Our DFT code, r²SCAN single point, 6 runs (60 atoms, 1 k-point): from 24 s (charged cell) to 51 s (spin-polarised, charged cell) on 4 vCPUs (Intel Xeon), summing to 3.3 min.", "Its runs, timed or not, include those on the perfect crystal, and any on an element, but not those behind its hull of competing phases."]}}